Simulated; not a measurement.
{"material": "amorphous Zr₀.₉Ga₀.₁O₁.₉₅ on 4H-SiC", "family": "amorphous insulators on GaN and silicon carbide", "design": {"channel": "4H-SiC", "host": "Zr", "guest": "Ga", "share": 0.1, "nitrogen": 0}, "what": "one cell of amorphous Zr₀.₉Ga₀.₁O₁.₉₅", "formula": "Ga4Zr31O68", "method": "Quenched from the melt with the learned potential PET-MAD, which also gave the vibrations, and relaxed with its cell in r²SCAN (our DFT code). The gap with vibrations is from one snapshot, so its difference from the gap at rest is noisy. A gap is at Γ. It passes over one filled level for every 20 anions, and up to as many empty ones that are spread over fewer than ten atoms. The optical permittivity is from r²SCAN in VASP.", "check_against_measurements": {"summary": "Barriers for holes were compared with 18 photoemission values from three groups, mostly of simple oxides on GaN. A change of insulator within one group's values was 0.63 eV off, against 1.03 eV for predicting no change, but among the metal oxides alone it was hardly better than predicting no change. Barriers for electrons failed the same check (1.6 eV off, no better than no change), and oxynitrides, the interface's own dipole and the other properties are unchecked.", "properties": {"barrier for holes": {"bar": "missed, with an error in a change of 0.63 eV, where 0.5 was allowed and predicting no change gives 1.03", "least_change_taken_as_resolved": "0.65 eV"}}, "failed": {"barrier for electrons": "an error in a change of 1.63 eV, against a bar of 0.50 and 1.60 for predicting no change"}}, "known_limit": "Against 12 measured cases on GaN and SiC, ten of this method's conduction edges were within about 0.8 eV, as often high as low. MgO's was about 3 eV too low, and that of an oxide of Al and Ti 1.5 eV too high. So a change in the barrier for electrons between insulators was no better than predicting none.", "caveats": ["By our own rule, a cell is partly crystallised if its cations' strongest Bragg peak is over half a perfect crystal's. Glassy ones have 0.15 to 0.4 of it, and some lie between.", "The hybrid's gaps of these glasses can miss those of real films by about 2 eV either way. Silica's is 9.9 eV against a measured 8.9 (Afanas'ev and Stesmans, 2000), and MgO's barriers on GaN are 2.3 eV for holes and 0.1 for electrons, against a measured 1.2 and 2.8 (Supardan and colleagues, 2019)."], "quench_ps": 14.1, "partly_crystallised": false, "density_g_cm3": 5.086, "optical_permittivity_zz": 4.183, "gap_ev": {"r2scan": 4.284, "hse06": 5.386, "dielectric_dependent_pbe0": 6.05, "dielectric_dependent_pbe0_with_vibrations": 5.753}, "cations": {"Ga": {"anions_around": 4.25, "median_bond_angstrom": 1.893}, "Zr": {"anions_around": 6.613, "median_bond_angstrom": 2.125}}, "largest_force_left_ev_angstrom": 0.019, "structure_from_learned_potential": {"lattice_angstrom": [[11.117, 0.0, 0.0], [0.0, 11.117, 0.0], [0.0, 0.0, 11.117]], "sites_fractional": [["O", 0.7619, 0.3536, 0.2189], ["O", 0.995, 0.4239, 0.2336], ["O", 0.8638, 0.5328, 0.4287], ["Zr", 0.0035, 0.023, 0.2809], ["O", 0.8039, 0.1456, 0.0491], ["O", 0.0157, 0.8378, 0.2797], ["Zr", 0.2061, 0.3783, 0.5346], ["O", 0.2155, 0.4288, 0.3723], ["O", 0.025, 0.6181, 0.1193], ["Zr", 0.185, 0.8043, 0.357], ["O", 0.2581, 0.0839, 0.6946], ["O", 0.3739, 0.6537, 0.6051], ["O", 0.7947, 0.1975, 0.6981], ["Ga", 0.6932, 0.9584, 0.7592], ["O", 0.441, 0.0212, 0.5941], ["Zr", 0.7654, 0.6027, 0.5677], ["O", 0.829, 0.8669, 0.8264], ["Zr", 0.4715, 0.8224, 0.5964], ["O", 0.0914, 0.8058, 0.5473], ["Zr", 0.4473, 0.9916, 0.1829], ["Zr", 0.3696, 0.9835, 0.8196], ["O", 0.0789, 0.743, 0.7801], ["Zr", 0.7512, 0.9163, 0.4219], ["O", 0.7003, 0.069, 0.8808], ["O", 0.9892, 0.3063, 0.7815], ["Zr", 0.9915, 0.4856, 0.752], ["O", 0.8013, 0.5978, 0.2151], ["O", 0.1188, 0.5274, 0.627], ["O", 0.0738, 0.2467, 0.5571], ["O", 0.0882, 0.6412, 0.3645], ["Zr", 0.4965, 0.5347, 0.6671], ["O", 0.824, 0.4544, 0.6723], ["Zr", 0.4131, 0.2424, 0.6658], ["O", 0.5091, 0.6084, 0.0776], ["Zr", 0.1242, 0.1575, 0.8014], ["O", 0.9212, 0.585, 0.911], ["O", 0.8651, 0.6769, 0.705], ["Zr", 0.7714, 0.6844, 0.8688], ["Ga", 0.8692, 0.3842, 0.3451], ["O", 0.6069, 0.697, 0.5995], ["Ga", 0.5372, 0.0723, 0.4551], ["Zr", 0.6927, 0.3229, 0.6036], ["Zr", 0.5592, 0.4726, 0.9412], ["Zr", 0.8381, 0.2274, 0.8821], ["O", 0.2522, 0.5764, 0.057], ["Zr", 0.8631, 0.9654, 0.0017], ["O", 0.5149, 0.8252, 0.1741], ["O", 0.9098, 0.0235, 0.4424], ["Zr", 0.1057, 0.6776, 0.9599], ["Zr", 0.2695, 0.3975, 0.9384], ["Zr", 0.8816, 0.497, 0.0857], ["Zr", 0.1662, 0.5253, 0.2299], ["O", 0.2585, 0.3025, 0.7695], ["O", 0.5621, 0.2132, 0.5408], ["O", 0.2512, 0.792, 0.9772], ["O", 0.9329, 0.3401, 0.0103], ["O", 0.5447, 0.8867, 0.7642], ["O", 0.631, 0.5868, 0.8048], ["O", 0.4444, 0.328, 0.991], ["O", 0.7761, 0.9505, 0.6152], ["O", 0.289, 0.6755, 0.2646], ["O", 0.6772, 0.319, 0.9376], ["O", 0.6279, 0.4805, 0.537], ["O", 0.1553, 0.248, 0.9577], ["O", 0.4068, 0.513, 0.8464], ["O", 0.2039, 0.3706, 0.1298], ["Zr", 0.9257, 0.1515, 0.5721], ["O", 0.4345, 0.0153, 0.0004], ["O", 0.0127, 0.0245, 0.6785], ["O", 0.5752, 0.1293, 0.1472], ["O", 0.8434, 0.9855, 0.1926], ["O", 0.3152, 0.8466, 0.48], ["O", 0.8243, 0.2824, 0.4706], ["O", 0.1032, 0.0778, 0.1337], ["O", 0.156, 0.9951, 0.3825], ["O", 0.3165, 0.8381, 0.7235], ["O", 0.4678, 0.1407, 0.8107], ["O", 0.9439, 0.1986, 0.2621], ["O", 0.5565, 0.3577, 0.7304], ["O", 0.6801, 0.0796, 0.3624], ["O", 0.7418, 0.8014, 0.0205], ["Zr", 0.6634, 0.704, 0.1465], ["Zr", 0.276, 0.0427, 0.5088], ["O", 0.2784, 0.8995, 0.1762], ["O", 0.7399, 0.7882, 0.2948], ["O", 0.7189, 0.5634, 0.0138], ["O", 0.5781, 0.8993, 0.4635], ["Zr", 0.7541, 0.1705, 0.2174], ["O", 0.0186, 0.8629, 0.0146], ["Zr", 0.5567, 0.1749, 0.9678], ["Zr", 0.361, 0.7194, 0.1067], ["Zr", 0.9422, 0.8516, 0.6567], ["Ga", 0.1675, 0.944, 0.0433], ["O", 0.2086, 0.0208, 0.9027], ["O", 0.3085, 0.2192, 0.5099], ["O", 0.3737, 0.4168, 0.5984], ["O", 0.9612, 0.0917, 0.9008], ["Zr", 0.0622, 0.2615, 0.1174], ["O", 0.1344, 0.5122, 0.8743], ["O", 0.8584, 0.7655, 0.4921], ["Zr", 0.9147, 0.6873, 0.3268], ["Zr", 0.2029, 0.7133, 0.6503], ["O", 0.4072, 0.0566, 0.3502]]}, "structure_after_r2scan": {"lattice_angstrom": [[11.015, -0.395, 0.035], [-0.395, 10.972, -0.126], [0.035, -0.126, 11.349]], "sites_fractional": [["O", 0.77, 0.3474, 0.2309], ["O", 0.9956, 0.4306, 0.236], ["O", 0.8582, 0.5399, 0.435], ["Zr", 0.0019, 0.0295, 0.3088], ["O", 0.847, 0.1378, 0.0652], ["O", 0.016, 0.8433, 0.2739], ["Zr", 0.2146, 0.3698, 0.5118], ["O", 0.2453, 0.4439, 0.3627], ["O", 0.048, 0.6131, 0.1051], ["Zr", 0.1965, 0.8159, 0.3252], ["O", 0.2651, 0.0755, 0.7249], ["O", 0.3672, 0.6504, 0.6134], ["O", 0.7844, 0.2054, 0.7075], ["Ga", 0.682, 0.9634, 0.769], ["O", 0.4112, 0.0169, 0.5738], ["Zr", 0.7618, 0.6112, 0.5792], ["O", 0.8241, 0.8828, 0.8256], ["Zr", 0.4648, 0.8231, 0.5929], ["O", 0.0806, 0.8373, 0.5703], ["Zr", 0.4623, 0.9989, 0.176], ["Zr", 0.357, 0.9617, 0.835], ["O", 0.1052, 0.6788, 0.7673], ["Zr", 0.7354, 0.9244, 0.4122], ["O", 0.698, 0.0753, 0.8925], ["O", 0.9993, 0.2912, 0.758], ["Zr", 0.01, 0.4857, 0.7451], ["O", 0.8186, 0.6095, 0.208], ["O", 0.1268, 0.5117, 0.6064], ["O", 0.0422, 0.2932, 0.5025], ["O", 0.0946, 0.6542, 0.3637], ["Zr", 0.4891, 0.5355, 0.6767], ["O", 0.8356, 0.4642, 0.6755], ["Zr", 0.3969, 0.2225, 0.6698], ["O", 0.5209, 0.6066, 0.0712], ["Zr", 0.1287, 0.1541, 0.8142], ["O", 0.9346, 0.5858, 0.9035], ["O", 0.8727, 0.7055, 0.7012], ["Zr", 0.7946, 0.6916, 0.8691], ["Ga", 0.8761, 0.3841, 0.3582], ["O", 0.601, 0.7021, 0.6013], ["Ga", 0.511, 0.0756, 0.4483], ["Zr", 0.6829, 0.3233, 0.6165], ["Zr", 0.5741, 0.4708, 0.929], ["Zr", 0.8393, 0.2226, 0.8855], ["O", 0.2659, 0.5685, 0.0479], ["Zr", 0.8901, 0.9628, 0.0042], ["O", 0.5281, 0.8311, 0.1583], ["O", 0.9083, 0.0259, 0.4693], ["Zr", 0.1298, 0.6631, 0.9451], ["Zr", 0.2733, 0.3907, 0.9524], ["Zr", 0.8929, 0.5046, 0.0817], ["Zr", 0.1751, 0.5252, 0.2271], ["O", 0.27, 0.2941, 0.7928], ["O", 0.5456, 0.2137, 0.5485], ["O", 0.2876, 0.7871, 0.9501], ["O", 0.9381, 0.3464, 0.0032], ["O", 0.5273, 0.8864, 0.7625], ["O", 0.6513, 0.595, 0.7982], ["O", 0.4507, 0.3305, 0.9918], ["O", 0.7516, 0.962, 0.6195], ["O", 0.2991, 0.6833, 0.245], ["O", 0.6896, 0.318, 0.9407], ["O", 0.6248, 0.4795, 0.5547], ["O", 0.1479, 0.2368, 0.9725], ["O", 0.4184, 0.5204, 0.8502], ["O", 0.1983, 0.3658, 0.136], ["Zr", 0.9263, 0.1855, 0.5838], ["O", 0.425, 0.0264, 0.004], ["O", 0.0361, 0.0531, 0.6602], ["O", 0.5967, 0.1297, 0.1295], ["O", 0.8264, 0.9857, 0.2464], ["O", 0.2925, 0.8205, 0.4757], ["O", 0.8067, 0.2842, 0.4797], ["O", 0.0613, 0.0568, 0.129], ["O", 0.1625, 0.9979, 0.3891], ["O", 0.2918, 0.8495, 0.6967], ["O", 0.4721, 0.1218, 0.8048], ["O", 0.9532, 0.2026, 0.279], ["O", 0.5546, 0.3605, 0.7488], ["O", 0.6622, 0.0875, 0.3646], ["O", 0.7635, 0.8083, 0.0251], ["Zr", 0.6736, 0.7052, 0.1447], ["Zr", 0.2225, 0.9929, 0.5611], ["O", 0.2746, 0.8987, 0.1644], ["O", 0.7236, 0.7724, 0.3075], ["O", 0.7317, 0.5671, 0.0101], ["O", 0.5577, 0.8986, 0.4534], ["Zr", 0.755, 0.1652, 0.2241], ["O", 0.0282, 0.8424, 0.9989], ["Zr", 0.549, 0.1776, 0.9583], ["Zr", 0.3798, 0.7174, 0.0883], ["Zr", 0.918, 0.885, 0.6411], ["Ga", 0.162, 0.9454, 0.0543], ["O", 0.1988, 0.0118, 0.9138], ["O", 0.2607, 0.1929, 0.5403], ["O", 0.3743, 0.4018, 0.6027], ["O", 0.9563, 0.0823, 0.882], ["Zr", 0.0414, 0.2573, 0.1202], ["O", 0.1359, 0.4835, 0.8802], ["O", 0.846, 0.7796, 0.4923], ["Zr", 0.912, 0.6946, 0.3395], ["Zr", 0.1912, 0.699, 0.6129], ["O", 0.4112, 0.073, 0.3203]]}, "run_times": ["r²SCAN and HSE06 on the channel's crystal in our DFT code (8 atoms): 8 s on 16 vCPUs (Intel Xeon).", "melt, quench and vibrations of the glass with PET-MAD, 6 runs (103 atoms): 2,707 to 3,228 s each on 4 vCPUs (AMD EPYC).", "r²SCAN relaxation of the glass in our DFT code, 6 runs (103 atoms): 132 to 308 s each on 16 vCPUs (AMD EPYC).", "levels of the glass in our DFT code, once with HSE06 and twice with dielectric-dependent PBE0, 6 runs (103 atoms): 269 to 403 s each on 16 vCPUs (AMD EPYC, Intel Xeon).", "melt and quench of the insulator on the channel with PET-MAD, 10 runs (283 atoms): 872 to 1,449 s each on 16 vCPUs (AMD EPYC, Intel Xeon).", "r²SCAN relaxation of the stack in our DFT code, 10 runs (379 atoms): 278 to 440 s each on 16 vCPUs (Intel Xeon)."]}